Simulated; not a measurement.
{"formula": "Cd0.625Cr0.375Se", "space_group": "P6_3mc", "property": "random alloy", "of": {"alloy": "Cd1-xCrxSe", "x": 0.375}, "method": {"name": "r²SCAN+rVV10 on a special quasirandom cell of 64 atoms, at 0 K and without the entropy of mixing", "program": "The DFT code, and icet 4.0 for the arrangement", "known_error": "We have no test on such alloys, and in our tests on eight alloys of two metals, the mixing energy missed the measured or fitted one by 17 meV per atom on average, and by 48 in Cu–Au."}, "notes": ["The cell's spins were started in the ferromagnetic order that was found for CrSe. No other start was tried, so a lower state may exist, and a real alloy's spins may be disordered. The mixing energy is taken from each end member's own lowest state, which for CdSe has no moments.", "In our tests on metals, r²SCAN made strong magnets' moments 14% too large on average, and gave moments to many that have no magnetic order, which can also shift a mixing energy.", "Without a U, r²SCAN's gap in a compound with moments on an open d shell can be several times too narrow, or missing.", "The distances are means over each shared site's 4 nearest atoms.", "The formation energy is relative to hcp Cd, antiferromagnetic bcc Cr and trigonal Se."], "structure": {"cell": {"a": 4.212, "c": 6.915}, "sites": [[{"Cd": 0.625, "Cr": 0.375}, "2b", "1/3", "2/3", 0], ["Se", "2b", "1/3", "2/3", 0.3735]], "relaxed_in": "r²SCAN+rVV10", "starting_structure": "one between the relaxed CdSe and CrSe, both begun in the structure of CdSe, which is a measured one from the Crystallography Open Database"}, "values": {"mixing_energy_meV_per_atom": 35.5, "interaction_parameter_eV_per_shared_site": 0.303, "formation_energy_eV_per_atom": -0.599, "net_spin_moment_μB_per_atom": 0.75, "mean_sizes_of_spin_moments_in_atomic_spheres_μB": {"Cr": 3.47, "Se": 0.05}, "density_g_per_cm3": 5.28, "volume_Å3_per_atom": 26.55, "volume_above_vegards_law_percent": -0.4, "mean_nearest_neighbour_distances_Å": {"Cd–Se": 2.64, "Cr–Se": 2.51}}, "ground_state": {"method": "r²SCAN+rVV10", "program": "dft", "energy_above_hull_meV_per_atom": 126}, "notes_on_the_results": {"notes": ["The cell has no gap in r²SCAN+rVV10, so HSE06 wasn't run.", "Among measured and predicted phases the hull is of CdSe (P6_3mc), CdCr2Se4 (Fd-3m) and Cr, and lies 90 meV per atom below the end members in this structure, from which the mixing energy is taken.", "The mixing energy takes the end members on the cell's own k-points, and would be 35.6 meV per atom with them on their usual meshes. In our tests on small cells of metals, the k-points left errors of up to 4 meV per atom in the mixing energy.", "The structure is the supercell's average, in CdSe's symmetry, and the atoms lie up to 0.33 Å from its sites. A learned potential took the relaxation's first steps, and DFT finished it."]}, "run_times": {"this_property": ["r²SCAN+rVV10 single point, 2 runs (4 atoms): 6 s (486 k-points) and 10 s (108 k-points, spin-polarised) on 4 vCPUs (AMD EPYC).", "r²SCAN+rVV10 relaxation (4 atoms, 108 k-points, 5 steps): 6 s on 4 vCPUs (AMD EPYC 9R45).", "r²SCAN+rVV10 single point with band energies, 2 runs (4 atoms, 108 k-points): 7 s (bands at 3 k-points) and 12 s (bands at 64 k-points) on 4 vCPUs (Intel Xeon).", "The learned potential PET-OMat, first guess at the structure, which DFT may not use (4 atoms): 9 s on 4 vCPUs (AMD EPYC).", "r²SCAN+rVV10 single point, 10 runs: from 13 s (4 atoms, 486 k-points, spin-polarised, light settings) to 68 s (4 atoms, 1,024 k-points, spin-polarised) on 4 vCPUs (Intel Xeon), summing to 4.2 min.", "r²SCAN+rVV10 single point, 6 runs (spin-polarised): from 5 s (8 atoms, 300 k-points, light settings) to 4.9 min (64 atoms, 4×4×4 k-mesh) on 16 vCPUs, summing to 6.1 min.", "r²SCAN+rVV10 relaxation, 6 runs (spin-polarised): from 5 s (4 atoms, 486 k-points, 5 steps) to 16 min (64 atoms, 3×3×3 k-mesh, 7 steps) on 16 vCPUs, summing to 17 min.", "r²SCAN+rVV10 single point with band energies, 6 runs (spin-polarised): from 10 s (4 atoms, 2,890 k-points, bands at 218 k-points) to 52 min (64 atoms, 4×4×4 k-mesh, bands at 120 k-points) on 16 vCPUs, summing to 2.0 h.", "The learned potential PET-OMat, relaxations of the shaken end members, with the choice of their supercell (64 atoms): 26 s on 4 vCPUs (AMD EPYC).", "icet and the learned potential PET-OMat, search for a special quasirandom structure, and its relaxation to start DFT from (64 atoms): 24 s on 4 vCPUs (Intel Xeon).", "r²SCAN+rVV10 relaxation, unconverged (64 atoms, 3×3×3 k-mesh, spin-polarised, 6 steps): 8.2 min on 16 vCPUs (AMD EPYC).", "Together these used 40 vCPU-hours.", "Its runs, timed or not, include those on its pure end members."]}}